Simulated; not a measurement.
{"formula": "ZnGa3ON3", "space_group": "P1", "property": "point defect", "of": {"defect": "Si on Ga's site", "site": ["Ga", "1a", 0.1579, 0.8303, 0.7543]}, "method": {"name": "r²SCAN supercell at one k-point, searched from several starting structures in PBEsol, corrected for its size, and set against HSE06's band edges", "program": "VASP 6.6.1, with our DFT code for the band edges and the permittivity, and pydefect 0.10.1 for the correction"}, "notes": ["The remaining notes are on the crystal's structure and ground state.", "The gap of an oxide of Zn, Cd, In or tetravalent Sn in r²SCAN is often half the real one."], "caution": "Some of these results are doubtful; see the notes after them.", "values": {"host_band_gap_eV": 2.61, "stable_charges": [1, 0], "further_charges_may_be_stable": true, "transition_levels": [{"charges": "+1/0", "above_valence_band_eV": 2.58, "below_conduction_band_eV": 0.03, "kind": "shallow donor"}], "formation_energy_with_fermi_level_at_valence_band_top_eV": {"+1": -1.42, "0": 1.16}, "formation_energy_with_fermi_level_in_mid_gap_eV": -0.12, "growth_for_these_energies": {"chemical_potentials_from_elements_at_0_K_eV": {"Si": -2.6, "Ga": -0.42}, "in_equilibrium_with": ["the phases into which the crystal would decompose, in its place", "elemental Zn", "solid GaN from the Materials Project", "solid ZnGaON from our own calculations", "solid ZnGa₂O₄ from the Materials Project", "solid Zn₂SiO₄ from the Materials Project"]}}, "structure": {"cell": {"a": 6.395, "b": 6.395, "c": 10.393, "alpha": 90.03, "beta": 90.05, "gamma": 119.99}, "sites": [["Zn", "1a", 0, 0, 0], ["Zn", "1a", 0.1609, 0.8238, 0.2469], ["Zn", "1a", 0.4902, 0.496, 0.4992], ["Zn", "1a", 0.6615, 0.8387, 0.7503], ["Ga", "1a", 0.1494, 0.3239, 0.7559], ["Ga", "1a", 0.1569, 0.3376, 0.2557], ["Ga", "1a", 0.1579, 0.8303, 0.7543], ["Ga", "1a", 0.4832, 0.9973, 0.0055], ["Ga", "1a", 0.4829, 0.487, 0.0044], ["Ga", "1a", 0.5011, 0.0031, 0.5057], ["Ga", "1a", 0.6481, 0.828, 0.2561], ["Ga", "1a", 0.6577, 0.3231, 0.7541], ["Ga", "1a", 0.6584, 0.3285, 0.2543], ["Ga", "1a", 0.983, 0.4841, 0.5039], ["Ga", "1a", 0.985, 0.0023, 0.5061], ["Ga", "1a", 0.9913, 0.4963, 0.0042], ["O", "1a", 0.1554, 0.8286, 0.4501], ["O", "1a", 0.4846, 0.4846, 0.7016], ["O", "1a", 0.6442, 0.8216, 0.9498], ["O", "1a", 0.9831, 1.0011, 0.1995], ["N", "1a", 0.1498, 0.326, 0.4403], ["N", "1a", 0.1599, 0.338, 0.9402], ["N", "1a", 0.16, 0.8228, 0.9407], ["N", "1a", 0.4841, 0.9993, 0.69], ["N", "1a", 0.4898, 0.4957, 0.1915], ["N", "1a", 0.4992, 0.0016, 0.1899], ["N", "1a", 0.6564, 0.3294, 0.9406], ["N", "1a", 0.6594, 0.3262, 0.4404], ["N", "1a", 0.6602, 0.8367, 0.441], ["N", "1a", 0.9837, 0.4865, 0.19], ["N", "1a", 0.9896, 0.4962, 0.6905], ["N", "1a", 0.9998, 0.9996, 0.6908]], "relaxed_in": "r²SCAN", "starting_structure": "a calculated one from the Open Quantum Materials Database"}, "ground_state": {"method": "r²SCAN", "program": "our DFT code", "energy_above_hull_meV_per_atom": 32, "magnetic_order": "none"}, "notes_on_the_results": {"notes": ["Charges from +1 to −1 were calculated, in a supercell of 96 atoms whose images lie 11.1 Å apart. There, at one mean-value k-point, away from Γ, VASP relaxed ten defect structures with PBEsol, and then, with r²SCAN, the best at each charge that the defect held. A relaxation stops, often at its first step in the second functional, once it is predicted to gain under 4 meV more in the first or 8 meV in the second, and that gain is counted. One that runs out of steps may have up to 50 meV left. The size correction (after Kumagai and Oba) uses a static permittivity of 9.6 to 10.9 by axis. Of three sites it is on the one that is lowest at a charge of +1, by 0.31 and 0.31 eV in PBEsol. Its other charges were started only there, and on another site its levels may differ. Of the twelve sites that Ga has, only three were calculated.", "Aligned by the mean electrostatic potential, HSE06's valence-band top lies 0.64 eV below r²SCAN's, and its conduction-band bottom 0.30 eV above r²SCAN's, whose gap is 1.67 eV with the supercell's settings. Unless it is said below, a deep level stays put while those edges move, so its depth changes by that edge's shift.", "The level (+1/0) is shallow: no deeper state of its electron was found by a search that began in PBEsol, and a hydrogen-like model with a calculated band mass of 0.19 free-electron masses binds it by roughly 0.026 eV.", "At a charge of +1, it has 4 N at 1.76 to 1.80 Å, where Ga had 4 N at 1.93 to 1.96 Å.", "By these energies the crystal can't form from N₂ and O₂ at 1000 K and 1 bar (−1.03 eV for N and −1.10 eV for O), so, of the growths that its competing phases allow, the one that needs the least of those gases is taken, whether or not it is the best. These energies put the crystal 32 meV per atom above its competing phases of other formulas, so it is taken as level with them, which narrows the chemical potentials' range or fixes them.", "At a charge of −1 the extra electrons spread widely from each of the search's usual starting structures that settled in PBEsol, whose conduction band lies too low. So three distorted starting structures were relaxed again at a k-point where that band lies 0.74 eV higher. None gave a settled structure with those electrons localised in the gap. A DX centre isn't ruled out.", "With the Fermi level less than 1.42 eV above the valence-band top its energy is below zero, so it would form until it had pushed the Fermi level back.", "Only the nearest neighbours are listed, so longer bonds may be left out. HSE06 often makes so wide a gap too narrow, by a few tenths of an eV or, in the widest, by over 2 eV, so levels may lie further from one edge or both than is given, and one just inside the true gap may be missed. The edges' error also passes into the formation energies of charged states, and of those with a shallow or localised carrier."], "on_the_method": {"known_error": "Twenty donors' levels were 0.15 eV from measured ones on average, but the seven deeper than 0.1 eV were 0.4 off and the worst 1.4; formation energies were 0.5 eV off for Schottky and Frenkel pairs, nearly all in halides, and a like calculation of neutral oxygen vacancies was 0.8 eV off."}}, "run_times": {"this_property": ["Our DFT code, r²SCAN single point (32 atoms, 32 k-points): 27 s on 4 vCPUs (Intel Xeon 6975P-C).", "Our DFT code, HSE06 single point (32 atoms, 32 k-points): 8.1 min on 16 vCPUs (AMD EPYC).", "Our DFT code, r²SCAN single point with band energies (32 atoms, 60 k-points, bands at 4 k-points): 56 s on 16 vCPUs (Intel Xeon).", "Our DFT code, r²SCAN DFPT Γ-point phonons, permittivity and Born charges with their ground state (32 atoms, 60 k-points, 120-point k-mesh for the density and further k-points of its own for the field's response): 13 min on 16 vCPUs (AMD EPYC).", "pydefect, finite-size charge corrections, 9 runs: 2 to 3 s each on 4 vCPUs (AMD EPYC), summing to 24 s.", "Its runs, timed or not, include those on the perfect crystal, and any on an element, but not those behind its hull of competing phases."]}}